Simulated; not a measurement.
{"formula": "LaInOSe2", "space_group": "P4/nmm", "property": "Seebeck coefficient against doping and temperature", "of": {"carriers": "electrons"}, "method": {"name": "Boltzmann equation at a constant relaxation time, on HSE06's bands with spin–orbit coupling, as our own script fitted them to its levels and r²SCAN's", "program": "The DFT code and BoltzTraP2 26.3.1", "known_error": "In our only tests with gaps over 1 eV in r²SCAN, on three oxides and TiCoSb, whose gaps reach 2.2 eV, it fell short of all 14 measured coefficients, typically by a third. Our checks add no k-points between the lines that a note describes, so a value can occasionally be off by several times what they show, above all where many bands cross near an edge, as in a supercell."}, "notes": ["Each mass is that of one parabolic band with as many electrons and the same conductivity or Seebeck coefficient.", "The values without an axis are for grains of all orientations side by side.", "While one sign of carrier conducts, the coefficient depends on how the relaxation time changes with energy, and not on its length. The second set of values has scattering in proportion to the density of states, which in doped crystals missed measurements by more, nearly always falling short, and sometimes had the wrong sign.", "Doping only moves the Fermi level in the static crystal's bands, which is crude at 10²¹ per cm³. Phonon drag and polarons are left out, and whether the crystal can be so doped or so heated isn't calculated.", "The remaining notes are on the crystal's structure and ground state.", "The gap in r²SCAN is typically 20 to 30% too narrow, by our tests."], "structure": {"origin_choice": 2, "cell": {"a": 4.134, "c": 13.49}, "sites": [["La", "2c", 0.25, 0.25, 0.0901], ["In", "2c", 0.25, 0.25, 0.6085], ["O", "2a", 0.75, 0.25, 0], ["Se", "2c", 0.25, 0.25, 0.4129], ["Se", "2c", 0.25, 0.25, 0.7944]], "relaxed_in": "r²SCAN", "starting_structure": "a calculated one, made by putting other elements into a structure from the Materials Project or the Crystallography Open Database and relaxing it with the learned potential PET-OMat"}, "values": {"net_doping_per_cm3": [1e+18, 1e+19, 1e+20, 1e+21], "seebeck_coefficient_microvolt_per_K": {"300 K": [-513, -316, -125, -58], "600 K": [-600, -402, -214, -105], "900 K": [-675, -478, -288, -145]}, "seebeck_coefficient_with_scattering_by_density_of_states_microvolt_per_K": {"300 K": [-499, -302, -112, -8], "600 K": [-556, -357, -159, -31], "900 K": [-600, -402, -206, -75]}, "seebeck_coefficient_by_axis_microvolt_per_K": {"a": {"300 K": [-515, -317, -126, -56], "600 K": [-600, -402, -213, -103], "900 K": [-674, -477, -286, -144]}, "c": {"300 K": [-478, -279, -95, -100], "600 K": [-602, -406, -236, -140], "900 K": [-707, -510, -324, -157]}}, "conductivity_over_relaxation_time_1e18_per_ohm_m_s": {"300 K": [0.027, 0.27, 2.6, 21], "600 K": [0.025, 0.25, 2.5, 21], "900 K": [0.024, 0.24, 2.3, 21]}, "conductivity_over_relaxation_time_by_axis_1e18_per_ohm_m_s": {"a": {"300 K": [0.039, 0.39, 3.9, 31], "600 K": [0.037, 0.37, 3.6, 30], "900 K": [0.034, 0.34, 3.4, 30]}, "c": {"300 K": [0.0031, 0.03, 0.23, 2.8], "600 K": [0.0024, 0.024, 0.22, 2.9], "900 K": [0.0025, 0.025, 0.25, 2.9]}}, "undoped_seebeck_coefficient_microvolt_per_K": {"900 K": -115}, "undoped_seebeck_coefficient_with_scattering_by_density_of_states_microvolt_per_K": {"900 K": -55}, "undoped_seebeck_coefficient_by_axis_microvolt_per_K": {"a": {"900 K": -118}, "c": {"900 K": -27}}, "undoped_conductivity_over_relaxation_time_1e18_per_ohm_m_s": {"900 K": 0.00027}, "undoped_conductivity_over_relaxation_time_by_axis_1e18_per_ohm_m_s": {"a": {"900 K": 0.00039}, "c": {"900 K": 3.1e-05}}, "undoped_carriers_of_each_sign_per_cm3": {"900 K": 6300000000000000.0}, "fermi_level_above_the_conduction_band_bottom_eV": {"300 K": [-0.1, -0.03, 0.05, 0.26], "600 K": [-0.24, -0.12, 0.02, 0.24], "900 K": [-0.41, -0.23, -0.04, 0.22]}, "conductivity_mass_in_electron_masses": {"300 K": [1.0, 1.0, 1.1, 1.3], "600 K": [1.1, 1.1, 1.1, 1.3], "900 K": [1.2, 1.2, 1.2, 1.3]}, "seebeck_mass_in_electron_masses": {"300 K": [1.2, 1.2, 1.0, 1.9], "600 K": [1.1, 1.1, 1.2, 1.9], "900 K": [1.4, 1.4, 1.4, 1.9]}, "highest_power_factor_over_relaxation_time_1e10_W_per_m_K2_s": {"300 K": 7.0, "600 K": 23, "900 K": 44}, "doping_at_that_power_factor_per_cm3": {"300 K": 1e+21, "600 K": 1e+21, "900 K": 1e+21}, "seebeck_coefficient_at_that_power_factor_microvolt_per_K": {"300 K": -58, "600 K": -105, "900 K": -145}, "with_a_coefficient_of_at_least_100_microvolt_per_K": {"highest_power_factor_over_relaxation_time_1e10_W_per_m_K2_s": {"300 K": 4.4}, "doping_at_that_power_factor_per_cm3": {"300 K": 6e+19}, "seebeck_coefficient_at_that_power_factor_microvolt_per_K": {"300 K": -164}}, "gap_of_these_bands_eV": 1.59}, "ground_state": {"method": "r²SCAN", "program": "dft", "energy_above_hull_meV_per_atom": 0, "magnetic_order": "none"}, "notes_on_the_results": {"notes": ["The bands are r²SCAN's, corrected by a fit to HSE06's own levels at 36 k-points. Near the edges the fit misses a point that is left out of it by about 2 meV, on average.", "The bands have a gap of 1.59 eV, against a gap of 1.05 eV in r²SCAN with spin–orbit coupling. HSE06 places f bands only roughly, so these results would be unreliable if the narrow f bands of La lay near a band edge, which this calculation doesn't tell.", "The sums count the calculated bands' states within 1.2 eV of the band edges, with BoltzTraP2's limit on the Fermi function's argument (fd._FD_XMAX) set to 60. For the second set, our script finds the mean squared velocity at each energy in bins of 0.005 meV, on up to eight randomly shifted k-meshes.", "BoltzTraP2 interpolated the bands from 170 k-points that symmetry leaves distinct, and misses further points near the edges by about 1 meV. The crystal's lattice planes lie up to 13.5 Å apart, so each k-point near a band edge was put on a line of 12 across the zone, at right angles to those planes. As a check, the sums were repeated with lines of half as many, and with a Fourier series that is smoother from one line to the next, each time with other random shifts. That changes the given tables of Seebeck coefficients and conductivities by 4% or less, with a coefficient's size taken as at least 86 μV/K and at most 500.", "The undoped values hang on the gap, and the coefficient above all on the assumption that electrons and holes have the same relaxation time. At 900 K they hold only for a perfect crystal, since a real one's defects can outnumber so few carriers. At 300 and 600 K so few carriers cross the gap that they aren't given.", "The highest power factor is sought among the dopings of 10¹⁷ to 10²¹ per cm³ that give the coefficient the carriers' own sign, and leave the Fermi level within 0.5 eV of the gap. At 300, 600 and 900 K it is still rising at one of those limits. At 300 K its coefficient is under 100 μV/K in size, so the carriers' own conduction of heat would leave a poor thermoelectric."]}, "run_times": {"this_property": ["r²SCAN+SOC single point with band energies, 2 runs (10 atoms, 36 k-points): 14 s (bands at 30 k-points) and 24 s (bands at 62 k-points) on 16 vCPUs (Intel Xeon).", "r²SCAN+SOC single point with band energies, 3 runs (10 atoms, 36 k-points): from 30 s (bands at 5 k-points) to 33 s (bands at 4 k-points) on 4 vCPUs (Intel Xeon), summing to 95 s.", "Gaussian-process model of a hybrid's correction to the bands, 3 runs: 1 to 2 s each on 4 vCPUs (AMD EPYC), summing to 4 s.", "HSE06+SOC single point with band energies, 2 runs (10 atoms, 16 k-points, light settings): 2.9 min (bands at 12 k-points) and 3.0 min (bands at 18 k-points) on 16 vCPUs (Intel Xeon).", "r²SCAN+SOC single point with band energies (10 atoms, 36 k-points, bands at 103 k-points): 77 s on 16 vCPUs (Intel Xeon).", "BoltzTraP2, band interpolation and Boltzmann transport, 3 runs (10 atoms, 7 bands): from 6 s (107 irreducible k-points) to 8 s (170 irreducible k-points) on 4 vCPUs (AMD EPYC), summing to 22 s.", "Together these used 2.2 vCPU-hours."]}}